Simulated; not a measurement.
{"formula": "CeYH2Br4", "space_group": "P-6m2", "property": "orbital make-up of the electronic states", "method": {"name": "r²SCAN+rVV10, with Löwdin's projections of the states", "program": "our DFT code", "known_error": "In our tests on 61 crystals, our DFT code and VASP agreed within 0.05 eV on a centre and 1 point on a share nine times in ten, but another choice of orbitals often changes a share by 10 to 60% of itself, and typically moves a centre by 0.1 eV, or by 0.3 for an early metal's d and 0.7 for a metal's p."}, "notes": ["Our DFT code projects the states on free atoms' orbitals, made orthogonal by Löwdin's method, and our own script averages over energy, so counts and shares are approximate.", "A shell's centre is the mean energy of the middle 80% of its filled states, over all its element's atoms, and its marks are the means around their 10% and 90% points. Its count includes its share of the bonds, so a formally empty shell has one too.", "The shares of the highest filled and the lowest empty state are means over any states that are degenerate with them. Those within 0.3 eV can differ, since a flatter band nearby can outweigh that state.", "The rest of the states lies in shells that aren't named, such as most elements' outer s, or in no orbital, as between the atoms. Most metals' empty p shells aren't projected on, so their neighbours' counts and shares take in part of that weight.", "The d shells of Ce and Y are wide enough to take in part of the neighbours' states, so their weight in the filled states can be too high.", "These states are calculated without spin–orbit coupling, which would split Br 4p and Ce 4f.", "The remaining notes are on the crystal's structure and ground state.", "r²SCAN leaves the 4f electron of trivalent Ce at the Fermi level, which can make an insulator a metal. A partly filled 4f shell has several states in r²SCAN, and a calculation can end in one that is up to 0.1 eV per atom above the lowest.", "r²SCAN+rVV10 can choose the wrong magnetic order, or give one to a crystal that really has none."], "caution": "The crystal's structure or ground state is in some doubt; see the notes after the results.", "structure": {"cell": {"a": 3.924, "c": 13.985}, "sites": [["Ce", "1a", 0, 0, 0], ["Y", "1b", 0, 0, 0.5], ["H", "1c", "1/3", "2/3", 0], ["H", "1f", "2/3", "1/3", 0.5], ["Br", "2h", "1/3", "2/3", 0.3658], ["Br", "2i", "2/3", "1/3", 0.1418]], "relaxed_in": "r²SCAN+rVV10", "starting_structure": "a calculated one from the Open Quantum Materials Database"}, "values": {"filled_shells": {"Ce 5d": {"electrons_per_atom": 1.8, "centre_eV": null, "lower_mark_eV": null, "upper_mark_eV": -2.9}, "Ce 4f": {"electrons_per_atom": 1.2, "centre_eV": -0.34, "lower_mark_eV": -3.1, "upper_mark_eV": 0.0}, "Y 4d": {"electrons_per_atom": 1.8, "centre_eV": null, "lower_mark_eV": null, "upper_mark_eV": -2.5}, "H 1s": {"electrons_per_atom": 1.2, "centre_eV": -3.77, "lower_mark_eV": -5.7, "upper_mark_eV": -2.4}, "Br 4p": {"electrons_per_atom": 5.3, "centre_eV": -3.85, "lower_mark_eV": -5.1, "upper_mark_eV": -2.9}}, "shares_within_0.3_eV_of_the_valence_band_top_percent": {"Ce 4f": 96, "Ce 5d": 2, "Br 4p": 1}, "shares_within_0.3_eV_of_the_conduction_band_bottom_percent": {"Ce 4f": 96, "Ce 5d": 3, "Br 4p": 1, "the rest": 1}, "shares_of_the_highest_filled_state_percent": {"Ce 4f": 96, "Ce 5d": 2, "Br 4p": 2}, "shares_of_the_lowest_empty_state_percent": {"Ce 4f": 95, "Ce 5d": 3, "Br 4p": 1, "the rest": 1}}, "ground_state": {"method": "r²SCAN+rVV10", "program": "our DFT code", "energy_above_hull_meV_per_atom": 12, "magnetic_order": "antiferromagnetic", "kind_of_order_is_decided_in_this_method": false}, "notes_on_the_results": {"notes": ["Part of Ce 5d lies far down, among the s bands, which pull its lower mark down to −10.4 eV, and can pull its centre too, which comes out at −4.12 eV, so neither is given as a value.", "Part of Y 4d lies far down, among the s bands, which pull its lower mark down to −11.4 eV, and can pull its centre too, which comes out at −4.23 eV, so neither is given as a value.", "Energies are from the valence-band top, and states are counted down to −12 eV, or −17 for Ce 5d, Y 4d and Br 4p. A shell may have gaps between its marks, so its centre is a mean and needn't be a level. Weight in a distant band can pull a mark far out, and the centre too.", "The remaining notes are on the crystal's structure and ground state.", "The magnetic order is undecided, since the states that were compared may fill their orbitals differently.", "Beside the open 4f shell of trivalent Ce, the gap in r²SCAN+rVV10 usually opens at the 4f levels, and one of this size was typically a third of HSE06's in our tests."]}, "run_times": {"this_property": ["Our DFT code, r²SCAN+rVV10 single point with density of states (32 atoms, 80 k-points, 8×8×8 k-mesh for the density of states, spin-polarised): 3.9 min on 16 vCPUs (AMD EPYC)."]}}